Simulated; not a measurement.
{"fragment": "CH3CHCH2", "formula": "C3H6", "face": "NiAl(100)", "about": "Part of a network of reactions for the thermal atomic layer deposition of NiAl on itself. The slab was cut from the crystal at rev-vdW-DF2's lattice (a = 2.881 Å), and is 8.6 Å thick, with its lowest 57% of atoms held and Al outermost. In rev-vdW-DF2 its surface energy is 26% above that of the lowest face that was tried, (110), at chemical potentials midway between those of the film's equilibria with its two neighbouring solids. In rev-vdW-DF2's tests of this slab with Cl, CO and an adatom, a finer k-mesh than the energies' moved an energy of adsorption by up to 0.02 eV (1.4%), a wider cell (where the site was the same) by 0.007 eV (0.4%), and more held layers by 0.03 eV (1.9%), where the percentages are of those energies' mean size.", "method": "Plane-wave PAW DFT. rev-vdW-DF2 made the structures and vibrations, from starts that learned potentials proposed, and r²SCAN+rVV10, optB88-vdW and RPBE are single points on those structures. optB88-vdW is close kin to rev-vdW-DF2, so their agreement shows little, and RPBE has no dispersion, so it binds large fragments too weakly. A star marks what is adsorbed. Each fragment is alone in its cell on a clean face, where a film that grows is crowded and rough. Energies are electronic, with no zero-point energy unless they say so. The slab is Al48Ni36, with its lowest 48 atoms held, in a cell of 1.00 nm² by 25 Å, with a dipole correction. Its k-mesh is 2×2 shifted for structures and 3×3 shifted for energies, which are extrapolated from a Gaussian smearing of 0.2 eV. Each energy had a search for lower electronic states. rev-vdW-DF2's also tested for a magnet, and the other methods have spin only where it found one. Free molecules and solids were relaxed in rev-vdW-DF2 too, in cells and meshes of their own, and each method has one cutoff for them and the slab. Atoms count as bonded within 1.22 times the sum of their covalent radii plus 0.1 Å, and hollows of different stacking aren't told apart. Wavenumbers are with the slab held still, so by the reduced mass the stretch of a bond to one of its atoms is too low, by up to about half where that atom is much the lighter.", "search": "The learned potential PET-MAD relaxed 112 starts, which were made by docking it at random sites. It then tried 64 changes to the lowest. Another learned potential relaxed 144 more starts. DFT relaxed 3 of the proposed structures.", "known_errors": ["Against 9 binding energies of H, O and small molecules on Ru, Rh and Ir, derived from measurements, the mean absolute error was 0.33 eV (29% of the mean size) in rev-vdW-DF2, 0.49 (43%) in r²SCAN+rVV10, 0.33 (29%) in optB88-vdW and 0.29 (25%) in RPBE. In rev-vdW-DF2, all of them were too strong. RPBE's error is mostly that of NH₃ and two alkanes, which it binds too weakly or not at all. In rev-vdW-DF2, 7 differences between them of over 0.2 eV (0.61 on average) were 25% off, and 100% had the right sign. So rev-vdW-DF2 missed our pass mark (0.2 eV and 25%, with differences under 50% off and 85% right in sign). Trends between faces are barely tested. No measured case had a halogen, a precursor or a large ligand, or was on Mo or a compound.", "A random 75 early fragments were searched again, about three times as hard and from another seed. In rev-vdW-DF2 that found a state over 0.1 eV lower (3% of a mean formation energy) in 6 of them, by at most 0.8 eV. The larger ones among them had had about 50 to 65 starts on PET-MAD, where later ones have 112."], "first_starts_that_became_something_else_on_PET-MAD": {"CH3CCH2* + H*": 1}, "adsorption_energy_eV": {"reaction": "CH3CHCH2(g) → CH3CHCH2*", "rev-vdW-DF2": -1.7, "r²SCAN+rVV10": -1.8, "optB88-vdW": -1.77, "RPBE": -1.0, "range": "0.80 eV, 51% of their mean size (0.10 eV without RPBE)", "signs": "agree"}, "formation_energy_eV": {"reaction": "3 CH4(g) → CH3CHCH2* + 3 H2(g)", "rev-vdW-DF2": 1.13, "r²SCAN+rVV10": 1.36, "optB88-vdW": 1.03, "RPBE": 2.04, "range": "1.01 eV, 73% of their mean size (0.33 eV without RPBE)", "signs": "agree"}, "desorption": {"about": "Whole, by detailed balance with an ideal gas, assuming that every collision sticks with no barrier, on 15 sites a nm². It may react sooner. The adsorbate's atoms vibrate harmonically on a rigid slab, with imaginary modes and those under 50 cm⁻¹ raised to that, which understates the entropy of what is loosely bound.", "°C": [200, 300, 400], "rev-vdW-DF2_zero_point_change_on_adsorbing_eV": 0.01, "free_energy_of_adsorption_at_10_Pa_eV": {"rev-vdW-DF2": [-0.41, -0.15, 0.12], "r²SCAN+rVV10": [-0.52, -0.25, 0.02], "optB88-vdW": [-0.48, -0.21, 0.05], "RPBE": [0.29, 0.56, 0.82]}, "log10_rate_constant_per_s": {"rev-vdW-DF2": [-0.3, 2.8, 4.9], "r²SCAN+rVV10": [-1.4, 1.9, 4.1], "optB88-vdW": [-1.0, 2.2, 4.4], "RPBE": [7.2, 9.0, 10.2], "range": [8.6, 7.1, 6.1], "range_without_RPBE": [1.1, 0.9, 0.8]}}, "in_rev-vdW-DF2": {"bonded": "C to 1 Al (×2)", "bonds_to_the_slab_Å": {"C1–Al(s)": [2.02], "C4–Al(s)": [2.03]}, "own_bonds_Å": {"C1–H2": 1.11, "C1–H3": 1.1, "C1–C4": 1.55, "C4–H5": 1.11, "C4–C6": 1.53, "C6–H7": 1.1, "C6–H8": 1.1, "C6–H9": 1.1}, "bader_charge_e": -1.36, "bader_charges_e": {"C1": -0.65, "H2": -0.03, "H3": -0.01, "C4": -0.58, "H5": -0.04, "C6": 0.03, "H7": -0.02, "H8": -0.01, "H9": -0.04}, "work_function_eV": {"clean": 4.22, "with_it": 4.27}, "largest_move_of_a_slab_atom_Å": 0.19, "wavenumbers_cm-1": "57 111 147 219 245 335 410 540 582 841 901 959 1007 1027 1094 1160 1245 1348 1365 1421 1436 2851 2883 2888 2935 2936 2965", "structure_Å": "C1 0.00 0.00 2.08; H2 -0.76 0.74 2.38; H3 0.83 0.10 2.81; C4 -0.63 -1.41 2.10; H5 0.17 -2.14 2.32; C6 -1.74 -1.57 3.14; H7 -2.14 -2.59 3.18; H8 -1.38 -1.31 4.15; H9 -2.59 -0.89 2.92; Al(s) 0.51 0.49 0.19; Al(s) -1.11 -1.89 0.18"}, "run_times": ["a search for a fragment's poses with the learned potential PET-MAD (93 atoms): 333 s on 16 vCPUs (AMD EPYC).", "relaxations with a learned potential, and not DFT (93 atoms): 21 s on one shared H100.", "rev-vdW-DF2 relaxation of a slab, 4 runs (84 to 93 atoms): 53 to 247 s each on 16 vCPUs (AMD EPYC, Intel Xeon).", "rev-vdW-DF2 single point on a slab, with a search for lower electronic states, 3 runs (84 to 93 atoms): 25 to 516 s each on 16 vCPUs (AMD EPYC, Intel Xeon).", "r²SCAN+rVV10 single point on a slab, with a search for lower electronic states, 2 runs (84 to 93 atoms): 118 to 214 s each on 16 vCPUs (AMD EPYC, Intel Xeon).", "optB88-vdW single point on a slab, with a search for lower electronic states, 2 runs (84 to 93 atoms): 37 to 39 s each on 16 vCPUs (AMD EPYC).", "RPBE single point on a slab, with a search for lower electronic states, 2 runs (84 to 93 atoms): 30 to 58 s each on 16 vCPUs (AMD EPYC, Intel Xeon).", "rev-vdW-DF2 force constants of an adsorbate by finite differences in the DFT code, 2 runs (93 atoms): 575 to 780 s each on 16 vCPUs (AMD EPYC, Intel Xeon)."]}